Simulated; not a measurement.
{"material": "amorphous SiO₂/largely crystalline HfO₂ with an oxide layer of 75% Ti and 25% Ta", "family": "dipole layers between amorphous silica and largely crystalline hafnia", "design": {"dopant": "Ti", "codopant": "Ta", "share": 25}, "added_cations_1e14_per_cm2": {"Ta": 1.81, "Ti": 5.44}, "method": "Learned potentials made this structure. NEP89 quenched the two films, and PET-MAD relaxed them, and then, with every mass set to 25 u, melted the middle of the stack at 5000 K, held it at 3200 K for 4.5 ps, cooled it to 1400 K in 9 ps and then to 100 K, and relaxed it. r²SCAN at 500 eV (PAW, Γ point, dipole correction) then relaxed it for up to 12 steps, towards 0.12 eV/Å. Atoms tagged 0 stayed where the potentials put them, and those tagged 2 moved as one body. The undoped stacks' and crystalline oxides' values were calculated beforehand in the DFT code, with the same PAW files. A threshold shift is the vacuum step of a blank, which is the same stack with a layer of HfO₂, less this stack's.", "check_against_measurements": "This method missed its check: for six elements, differences between mean shifts were 0.32 V off, where 0.25 was allowed and predicting no change gives 0.44. That supports a large change's direction, and not its size. The other quantities are unchecked. Measured with Ti alone, in other stacks: about +0.25 V for 1 nm of its oxide (Maeng et al., Applied Physics Letters 96, 082905, 2010).", "limits": "There is no silicon channel, gate metal or fixed charge, and the layer was put at the interface by hand. The potentials have no explicit long-range electrostatics. PET-MAD's energies favour large dipoles more than r²SCAN's do, so it probably exaggerates differences between layers. The slab's free faces can set its gap. The melt's height is fixed by an assumed volume for each oxide, which the added thickness mostly repeats.", "note": "This is one small glass. Its step scatters from glass to glass by 0.6 to 1.2 V, depending on the layer, so only the mean of many is a prediction. A state's shares are as the DFT code divides it among the atoms, and another division would give other shares.", "zero_of_the_shifts": "The blank only adds HfO₂ to HfO₂, which should shift nothing, yet its vacuum step lies 0.26 ± 0.05 V from that of the stack with no layer, for an unknown cause. So the zero of these shifts is unsure by about that much, and those from the blank were mostly more negative than the measured ones.", "threshold_shift_of_all_cells_V": {"mean": -0.002, "standard_error": 0.066, "cells": 128, "mean_from_the_stack_with_no_layer": 0.263}, "r2SCAN": {"vacuum_step_hafnia_less_silica_eV": -1.986, "slab_gap_eV": 3.291, "highest_filled_state_shares": {"Si": 0.0, "O": 0.93, "Hf": 0.03, "Ti": 0.02, "Ta": 0.02}, "lowest_empty_state_shares": {"Si": 0.01, "O": 0.2, "Hf": 0.02, "Ti": 0.75, "Ta": 0.02}, "threshold_shift_V": -0.035, "largest_force_left_eV_per_angstrom": 0.071, "dopants": {"Ta": {"effective_coordination_number": 4.54, "oxygen_bond_angstrom": 1.9, "share_of_its_oxygens_on_Si": 0.0, "share_of_its_oxygens_on_Hf": 0.8}, "Ti": {"effective_coordination_number": 4.56, "oxygen_bond_angstrom": 1.878, "share_of_its_oxygens_on_Si": 0.22, "share_of_its_oxygens_on_Hf": 0.61}}, "Si_O_Si_bridges": 45, "oxygens_on_one_Si": 6, "O_O_bonds": 0}, "structure_from_the_learned_potentials": {"cell_angstrom": [10.5, 10.5, 29.0], "elements": "Si O O Si O O Si O O O O O O O O O O O Si Si O Si O O O O Si Si O O Si O O Si Si O Si O Si Si O O O O Si Si O O O O O O O Si Si O O O Si Si Si O O Si O O O Si O O O Si O Hf Hf O Hf O O O Hf O O Hf O O O O O O Hf Hf Hf O O O O Hf O Hf Hf O O Hf Hf O O Hf O Hf Hf O Hf O Hf O Hf O O O O O Hf O O Hf O O O Hf O O O O O O O O O O O Hf O Hf O O Ti Ti O O O Ti O O O O Ta Ti O O O Ti O Ta O O Ti O O", "tags": "1101100101110010011011110110010001000101000001111001001000110110100010101112221221122122211212112222111212211222211211112211221211212112212211121111111111111111111111111", "positions_angstrom": [[2.569, 9.886, 10.772], [3.267, 6.698, 9.732], [6.627, 9.704, 5.341], [9.424, 2.124, 11.835], [5.468, 1.269, 11.59], [6.718, 4.893, 7.535], [4.509, 2.993, 8.248], [5.896, 2.911, 9.082], [7.6, 8.615, 7.633], [8.921, 3.163, 12.987], [6.715, 6.203, 12.341], [6.683, 9.902, 10.082], [5.556, 5.339, 5.198], [1.045, 4.351, 5.859], [3.865, 9.766, 9.792], [8.348, 3.036, 8.198], [1.243, 9.675, 5.472], [7.436, 4.782, 10.103], [0.112, 6.193, 10.794], [0.204, 8.68, 6.248], [3.979, 6.417, 12.181], [6.829, 0.323, 11.426], [2.724, 0.751, 11.577], [1.14, 10.059, 10.026], [4.457, 6.346, 7.317], [6.519, 10.164, 12.928], [2.786, 6.936, 11.271], [7.862, 9.688, 6.418], [9.864, 2.401, 6.161], [0.201, 5.025, 9.704], [4.021, 10.445, 8.358], [7.293, 3.114, 5.75], [2.915, 6.08, 5.225], [0.539, 3.458, 9.727], [3.371, 5.82, 8.38], [4.822, 3.277, 6.669], [7.117, 3.914, 8.779], [9.076, 9.476, 9.687], [1.555, 5.878, 6.114], [7.64, 6.124, 11.021], [3.652, 4.265, 8.798], [3.831, 10.454, 5.237], [1.917, 5.953, 7.695], [3.85, 1.557, 8.447], [6.113, 4.17, 6.196], [1.873, 2.058, 11.973], [7.419, 7.377, 9.985], [2.457, 4.876, 17.794], [2.562, 8.509, 11.595], [1.891, 1.73, 6.09], [5.171, 9.845, 7.376], [9.738, 2.756, 10.381], [8.015, 0.734, 6.907], [0.844, 2.901, 6.595], [5.168, 0.633, 13.099], [9.223, 9.119, 5.74], [2.683, 10.059, 7.522], [0.941, 3.118, 8.208], [0.083, 9.024, 9.413], [7.646, 8.82, 9.295], [2.395, 0.167, 6.035], [1.442, 6.125, 11.719], [8.059, 8.853, 18.029], [8.362, 2.306, 6.727], [1.771, 3.072, 10.708], [4.749, 7.971, 5.319], [0.517, 7.113, 5.857], [4.431, 6.442, 5.703], [0.291, 7.57, 10.01], [0.293, 8.938, 7.856], [7.966, 5.528, 18.032], [5.069, 9.499, 5.777], [5.236, 3.7, 20.04], [6.741, 2.023, 19.732], [4.01, 3.669, 18.376], [3.824, 9.027, 21.983], [4.942, 7.279, 22.272], [6.307, 0.276, 23.744], [4.964, 5.656, 18.255], [3.823, 5.532, 21.983], [4.94, 0.278, 22.269], [0.086, 5.49, 18.112], [0.362, 0.311, 20.069], [7.605, 9.021, 23.372], [3.824, 2.03, 21.981], [1.994, 3.138, 15.635], [9.075, 5.525, 21.983], [6.351, 2.022, 21.785], [8.75, 0.272, 23.794], [5.229, 8.817, 18.172], [1.048, 1.367, 16.338], [2.357, 9.026, 23.376], [1.413, 5.475, 19.677], [3.5, 3.78, 23.795], [8.33, 2.095, 18.222], [5.618, 1.894, 18.049], [8.749, 3.77, 23.793], [4.939, 3.781, 22.269], [8.754, 7.274, 23.8], [7.602, 2.021, 23.37], [3.672, 9.215, 15.241], [5.247, 0.305, 20.082], [2.928, 9.644, 19.196], [2.354, 2.028, 23.371], [4.167, 0.228, 18.12], [1.058, 3.778, 23.745], [9.076, 9.021, 21.983], [1.239, 8.958, 19.711], [4.57, 4.775, 14.226], [10.194, 7.273, 22.275], [10.19, 3.773, 22.27], [1.105, 9.017, 21.792], [7.605, 5.522, 23.372], [2.576, 7.1, 19.609], [6.589, 8.932, 19.684], [3.506, 7.28, 23.802], [6.55, 5.569, 19.638], [10.434, 7.21, 20.129], [4.837, 7.686, 14.558], [7.746, 0.198, 19.628], [6.353, 9.02, 21.788], [6.312, 7.274, 23.746], [9.211, 7.176, 18.264], [4.474, 3.095, 16.356], [6.308, 3.776, 23.743], [2.354, 5.529, 23.375], [1.653, 8.799, 14.842], [1.101, 2.022, 21.787], [0.604, 8.258, 17.966], [1.318, 2.17, 19.71], [6.352, 5.524, 21.787], [0.368, 1.553, 12.355], [1.102, 5.522, 21.79], [5.205, 7.295, 20.172], [10.423, 3.754, 20.094], [3.5, 0.28, 23.794], [9.074, 2.021, 21.979], [2.973, 1.85, 18.569], [1.063, 7.273, 23.75], [1.059, 0.278, 23.745], [2.567, 0.125, 16.534], [9.172, 3.905, 18.364], [7.728, 7.232, 19.863], [10.19, 0.272, 22.27], [0.523, 2.675, 17.862], [5.171, 1.892, 14.192], [5.955, 1.759, 16.038], [1.116, 4.507, 16.506], [3.058, 7.764, 16.892], [4.966, 0.082, 16.186], [2.544, 3.826, 20.032], [5.198, 6.334, 13.44], [8.265, 1.039, 11.523], [1.422, 5.921, 15.471], [2.707, 2.762, 13.157], [3.942, 10.234, 13.581], [1.031, 7.66, 16.142], [3.778, 3.256, 14.577], [9.683, 7.385, 16.212], [10.283, 0.1, 17.266], [7.28, 2.908, 15.487], [8.958, 3.005, 14.828], [7.731, 3.85, 19.887], [8.512, 0.203, 17.714], [9.736, 4.106, 16.136], [10.025, 1.601, 15.064], [4.043, 7.338, 18.448], [7.439, 0.499, 16.288], [9.192, 6.15, 11.55]]}, "structure_after_r2SCAN": {"cell_angstrom": [10.5, 10.5, 29.0], "elements": "Si O O Si O O Si O O O O O O O O O O O Si Si O Si O O O O Si Si O O Si O O Si Si O Si O Si Si O O O O Si Si O O O O O O O Si Si O O O Si Si Si O O Si O O O Si O O O Si O Hf Hf O Hf O O O Hf O O Hf O O O O O O Hf Hf Hf O O O O Hf O Hf Hf O O Hf Hf O O Hf O Hf Hf O Hf O Hf O Hf O O O O O Hf O O Hf O O O Hf O O O O O O O O O O O Hf O Hf O O Ti Ti O O O Ti O O O O Ta Ti O O O Ti O Ta O O Ti O O", "tags": "1101100101110010011011110110010001000101000001111001001000110110100010101112221221122122211212112222111212211222211211112211221211212112212211121111111111111111111111111", "positions_angstrom": [[2.69, 9.752, 10.794], [3.319, 6.628, 9.781], [6.627, 9.704, 5.341], [9.624, 1.959, 11.88], [5.645, 1.094, 11.676], [6.718, 4.893, 7.535], [4.509, 2.993, 8.248], [5.888, 2.929, 9.099], [7.6, 8.615, 7.633], [9.166, 2.923, 13.114], [6.812, 6.058, 12.308], [6.791, 9.885, 10.024], [5.556, 5.339, 5.198], [1.045, 4.351, 5.859], [3.935, 9.686, 9.754], [8.348, 3.036, 8.198], [1.243, 9.675, 5.472], [7.524, 4.736, 10.095], [0.216, 6.143, 10.824], [0.204, 8.68, 6.248], [4.024, 6.178, 12.269], [7.012, 0.182, 11.424], [2.914, 0.595, 11.62], [1.24, 9.929, 10.085], [4.457, 6.346, 7.317], [6.718, 9.862, 12.849], [2.89, 6.814, 11.341], [7.862, 9.688, 6.418], [9.864, 2.401, 6.161], [0.345, 4.919, 9.817], [4.021, 10.445, 8.358], [7.293, 3.114, 5.75], [2.915, 6.08, 5.225], [0.662, 3.356, 9.768], [3.371, 5.82, 8.38], [4.822, 3.277, 6.669], [7.117, 3.914, 8.779], [9.159, 9.312, 9.75], [1.555, 5.878, 6.114], [7.728, 6.079, 10.984], [3.652, 4.265, 8.798], [3.831, 10.454, 5.237], [1.917, 5.953, 7.695], [3.85, 1.557, 8.447], [6.113, 4.17, 6.196], [2.093, 1.928, 11.975], [7.42, 7.32, 9.97], [2.9, 4.276, 17.851], [2.745, 8.396, 11.645], [1.891, 1.73, 6.09], [5.171, 9.845, 7.376], [9.871, 2.642, 10.436], [8.015, 0.734, 6.907], [0.844, 2.901, 6.595], [5.375, 0.304, 13.11], [9.223, 9.119, 5.74], [2.683, 10.059, 7.522], [0.941, 3.118, 8.208], [0.174, 8.926, 9.425], [7.71, 8.754, 9.281], [2.395, 0.167, 6.035], [1.499, 6.1, 11.81], [8.485, 8.216, 18.045], [8.362, 2.306, 6.727], [1.932, 2.925, 10.696], [4.749, 7.971, 5.319], [0.517, 7.113, 5.857], [4.431, 6.442, 5.703], [0.447, 7.451, 9.941], [0.293, 8.938, 7.856], [8.429, 4.897, 18.103], [5.069, 9.499, 5.777], [5.729, 3.089, 20.098], [7.212, 1.402, 19.763], [4.464, 3.078, 18.45], [4.353, 8.39, 22.032], [5.47, 6.642, 22.321], [6.835, -0.361, 23.794], [5.425, 5.052, 18.309], [4.351, 4.895, 22.033], [5.468, -0.36, 22.319], [0.537, 4.869, 18.178], [0.852, -0.32, 20.108], [8.134, 8.384, 23.422], [4.353, 1.393, 22.031], [2.362, 2.566, 15.666], [9.603, 4.888, 22.033], [6.879, 1.385, 21.835], [9.278, -0.366, 23.844], [5.695, 8.21, 18.204], [1.385, 0.795, 16.324], [2.885, 8.389, 23.426], [1.886, 4.863, 19.728], [4.029, 3.142, 23.845], [8.78, 1.468, 18.256], [6.044, 1.344, 18.089], [9.278, 3.133, 23.843], [5.468, 3.143, 22.319], [9.283, 6.636, 23.85], [8.13, 1.384, 23.42], [3.989, 8.796, 15.239], [5.734, -0.311, 20.116], [3.406, 9.017, 19.249], [2.882, 1.391, 23.421], [4.621, -0.372, 18.192], [1.586, 3.141, 23.795], [9.605, 8.384, 22.032], [1.722, 8.329, 19.762], [4.906, 4.39, 14.271], [10.722, 6.636, 22.324], [10.718, 3.136, 22.32], [1.634, 8.379, 21.842], [8.133, 4.885, 23.422], [3.059, 6.482, 19.631], [7.065, 8.3, 19.716], [4.034, 6.643, 23.852], [7.026, 4.947, 19.683], [10.934, 6.574, 20.186], [5.169, 7.312, 14.583], [8.209, -0.431, 19.634], [6.881, 8.382, 21.838], [6.841, 6.636, 23.795], [9.665, 6.557, 18.314], [4.844, 2.598, 16.41], [6.836, 3.139, 23.793], [2.882, 4.891, 23.425], [1.993, 8.286, 14.886], [1.629, 1.384, 21.837], [1.034, 7.662, 18.024], [1.801, 1.544, 19.759], [6.88, 4.886, 21.837], [0.591, 1.417, 12.358], [1.631, 4.885, 21.839], [5.7, 6.673, 20.214], [10.916, 3.122, 20.147], [4.029, -0.358, 23.844], [9.602, 1.384, 22.029], [3.478, 1.242, 18.696], [1.591, 6.636, 23.8], [1.587, -0.359, 23.795], [2.919, -0.404, 16.624], [9.636, 3.265, 18.438], [8.219, 6.614, 19.918], [10.719, -0.365, 22.32], [0.979, 2.019, 17.916], [5.464, 1.494, 14.264], [6.288, 1.263, 16.088], [1.549, 3.954, 16.57], [3.482, 7.228, 16.93], [5.308, -0.426, 16.219], [3.023, 3.223, 20.088], [5.355, 5.993, 13.422], [8.447, 0.887, 11.585], [1.897, 5.362, 15.533], [2.989, 2.595, 13.149], [4.159, 9.901, 13.619], [1.458, 7.101, 16.185], [4.101, 2.869, 14.614], [10.127, 6.756, 16.266], [10.649, -0.534, 17.182], [7.653, 2.38, 15.617], [9.316, 2.526, 14.912], [8.215, 3.216, 19.95], [8.894, -0.422, 17.686], [10.17, 3.529, 16.234], [10.354, 1.094, 15.046], [4.499, 6.741, 18.45], [7.769, -0.073, 16.321], [9.266, 6.161, 11.516]]}, "run_times": ["melt and quench of 2 cells with the learned potential PET-MAD, 64 runs (169 atoms): 2,321 to 8,262 s each on 4 vCPUs (AMD EPYC, Intel Xeon).", "r²SCAN relaxation, 128 runs (169 atoms): 108 to 1,834 s each on 16 vCPUs (AMD EPYC, Intel Xeon).", "HSE06 single point, 4 runs (169 atoms): 456 to 996 s each on 16 vCPUs (AMD EPYC, Intel Xeon)."]}